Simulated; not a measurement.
{"formula": "LaPt2", "space_group": "Fd-3m", "property": "relaxed structure and ground state", "method": {"name": "r²SCAN", "program": "ABINIT 10.8.3", "in_general": "The crystal is relaxed with density functional theory in ABINIT, a plane-wave PAW code, using r²SCAN, a meta-GGA functional, with spin. DFT starts from a learned potential's guess (PET-MAD or PET-OMat) where that lies near the starting structure, and from the starting structure too where the guess goes far. A few collinear magnetic orders are tried wherever a moment survives, and the relaxation keeps the starting symmetry unless such an order lowers it. All this is at 0 K, for perfectly ordered crystals, without zero-point energy, spin–orbit coupling, a Hubbard U or long-range dispersion forces. ABINIT's PAW files are the JTH set, which was made with PBE."}, "structure": {"origin_choice": 2, "cell": {"a": 7.837}, "sites": [["La", "8a", 0.125, 0.125, 0.125], ["Pt", "16d", 0.5, 0.5, 0.5]], "relaxed_in": "r²SCAN", "starting_structure": "a measured one from the Crystallography Open Database", "before_relaxation": {"space_group": "Fd-3m", "origin_choice": 2, "cell": {"a": 7.781}, "sites": [["La", "8a", 0.125, 0.125, 0.125], ["Pt", "16d", 0.5, 0.5, 0.5]]}}, "values": {"volume_Å3_per_atom": 20.05, "density_g_per_cm3": 14.6, "formation_energy_eV_per_atom": -1.151, "band_gap_eV": 0.0, "magnetic_order": "none"}, "measured": ["Measured at an unlisted temperature: a = 7.781 Å (Erdmann and Keller, Journal of Solid State Chemistry 7, 40, 1973; COD 1523578). The relaxed volume is 2.2% larger."], "notes_on_the_results": {"notes": ["Relaxed LaPt₂: space group Fd-3m, 6 atoms in the primitive cell, 20.05 Å³ per atom, 14.60 g/cm³", "Neighbours: La has 12 Pt at 3.25 Å and 4 La at 3.39 Å. Pt has 6 Pt at 2.77 Å and 6 La at 3.25 Å [icosahedron].", "Formation energy: −1.151 eV per atom, from double hcp La (space group P6_3/mmc) and fcc Pt (space group Fm-3m).", "Magnetism: no moments. No lower state came from starting with parallel spins.", "Band gap (r²SCAN): none, as the valence and conduction bands overlap, by at least 0.68 eV. The density of states at the Fermi level, averaged over about 0.1 eV, is 0.30 per eV per atom."]}, "run_times": {"this_calculation": ["ABINIT, r²SCAN single point, 4 runs (6 atoms): from 49 s (6×6×6 k-mesh, light settings) to 83 s (4×4×4 k-mesh, spin-polarised, light settings) on 16 vCPUs (Intel Xeon), summing to 4.7 min.", "The learned potential PET-OMat, finite-difference Hessian to precondition DFT's relaxation (6 atoms): 8 s on 4 vCPUs (AMD EPYC).", "ABINIT, r²SCAN relaxation (6 atoms, 6×6×6 k-mesh, 2 steps): 94 s on 16 vCPUs (Intel Xeon).", "ABINIT, r²SCAN single point with band energies (6 atoms, 7×7×7 k-mesh, bands at 241 k-points): 3.4 min on 16 vCPUs (Intel Xeon).", "Together these used 2.6 vCPU-hours."]}}